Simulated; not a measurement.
{"formula": "CuGa2AsTe2", "space_group": "I-4m2", "property": "relaxed structure and formation energy", "method": {"name": "r²SCAN+rVV10", "program": "dft", "known_error": "On compounds with a large volume per atom in our tests, it missed measured formation enthalpies by 0.06 eV per atom and volumes by 1.7% on average. Its competing phases and elements may have used any of our builds. Put on one zero, their energies agreed within 0.13 meV per atom in nine of ten, but about one magnetic run in fifty ended in another state."}, "notes": ["A learned potential took the relaxation's first steps, and DFT finished it. No distortion of lower symmetry was looked for, except any that an order of spins or orbitals brings, so the crystal may be unstable against one.", "The values with spin–orbit coupling rest on a further run, with no atom moved. All the others leave it out.", "The hull is built from a list of measured and predicted phases of these elements, in the same method. Most of those were relaxed by a learned potential and then loosely by DFT, which in a few left the potential's cell as it was.", "In our tests the cohesive energies of 22 transition metals missed by 0.4 eV per atom on average, and a compound carries its elements' errors in proportion.", "Our list of phases has no other structure of this formula, so none was compared.", "Its two gaps alone don't show whether spin–orbit coupling has inverted the bands.", "r²SCAN+rVV10 puts Cu's and Ag's filled d levels too high, so such a compound's gap is typically 0.6 to 1.1 eV too narrow, and can close.", "With spin–orbit coupling a gap in r²SCAN+rVV10 is usually too narrow, unless the bands are inverted, so it needn't be nearer the real one than the gap without."], "caution": "Some of these results are doubtful; see the notes after them.", "structure": {"cell": {"a": 4.141, "c": 17.755}, "sites": [["Cu", "2a", 0, 0, 0], ["Ga", "4e", 0, 0, 0.3266], ["As", "2c", 0, 0.5, 0.25], ["Te", "4f", 0, 0.5, 0.582]], "relaxed_in": "r²SCAN+rVV10", "before_relaxation": {"source": "a calculated one, made by putting other elements into a structure from the Materials Project or the Crystallography Open Database and relaxing it with the learned potential PET-OMat", "space_group": "I-4m2", "cell": {"a": 4.219, "c": 17.989}, "sites": [["Cu", "2a", 0, 0, 0], ["Ga", "4e", 0, 0, 0.3271], ["As", "2c", 0, 0.5, 0.25], ["Te", "4f", 0, 0.5, 0.5813]]}}, "values": {"formation_energy_eV_per_atom": -0.343, "energy_above_hull_meV_per_atom": 17, "cohesive_energy_eV_per_atom": 3.39, "band_gap_eV": 0.41, "gap_is_direct": true, "least_direct_gap_eV": 0.41, "density_g_per_cm3": 5.82, "volume_Å3_per_atom": 25.37, "magnetic_order": "none", "formation_energy_with_spin_orbit_eV_per_atom": -0.338, "band_gap_with_spin_orbit_eV": 0.26, "least_direct_gap_with_spin_orbit_eV": 0.26, "dimensions_of_bonding": 3, "is_polar": false, "nearest_neighbours_Å": {"Ga–As": 2.48, "Cu–Te": 2.53}, "neighbours": {"Cu": "4 Te at 2.53 Å [CuTe₄ tetrahedron]", "Ga": "2 As at 2.48 Å and 2 Te at 2.63 Å [GaAs₂Te₂ tetrahedron, angles 104 to 113°]", "As": "4 Ga at 2.48 Å", "Te": "2 Cu at 2.53 Å and 2 Ga at 2.63 Å"}, "shortest_distances_of_other_pairs_Å": {"Ga–Ga": 4.0}, "lowest_mixture_of_other_formulas": [{"formula": "CuGaTe2", "space_group": "I-42d", "share_of_atoms": 0.667, "formation_energy_eV_per_atom": -0.32, "structure_is_from": "the Materials Project"}, {"formula": "GaAs", "space_group": "F-43m", "share_of_atoms": 0.333, "formation_energy_eV_per_atom": -0.441, "structure_is_from": "the Materials Project"}], "energy_above_that_mixture_meV_per_atom": 17}, "notes_on_the_results": {"notes": ["With a gap as narrow as this crystal's, r²SCAN+rVV10 can put the wrong valley lowest, as it does in Ge.", "Through its 4 Te, Cu shares corners with 4 Cu (Cu–Te–Cu 110°) and 8 Ga. Through its 2 As and 2 Te, Ga shares corners with 4 Cu and 8 Ga (Ga–As/Te–Ga 104 to 113°).", "The formation energy is relative to fcc Cu, α-Ga, grey As and trigonal Te.", "No moments survive from a start with parallel spins.", "The band gap is direct, at Γ."]}, "run_times": {"relaxation_and_ground_state": ["r²SCAN+rVV10 single point, 4 runs (6 atoms): from 7 s (72 k-points) to 19 s (512 k-points) on 4 vCPUs, summing to 45 s.", "r²SCAN+rVV10 relaxation (6 atoms, 147 k-points, 6 steps): 19 s on 4 vCPUs (AMD EPYC).", "r²SCAN+rVV10 single point with band energies, 2 runs (6 atoms, 144 k-points): 7 s (bands at 13 k-points) and 18 s (bands at 87 k-points) on 4 vCPUs.", "r²SCAN+rVV10+SOC single point with band energies (6 atoms, 72 k-points, bands at 9 k-points): 18 s on 4 vCPUs (AMD EPYC).", "r²SCAN+rVV10+SOC single point with band energies (6 atoms, 72 k-points, with a search for the band edges over many further k-points): 9 s on 16 vCPUs (AMD EPYC).", "Together these used 9.5 vCPU-minutes."]}}